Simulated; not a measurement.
{"formula": "BaV2O2F8", "space_group": "P-1", "property": "refractive index and optical absorption", "method": {"name": "r²SCAN+rVV10 by independent particles, moved to HSE06's gap, without excitons, local fields, phonons or spin–orbit coupling", "program": "dft", "known_error": "In our tests on 54 crystals with direct gaps over 1.2 eV, it missed the refractive index measured below the gap by 3% on average, while Abbe numbers were about a quarter too high, and absorption near the edge was often only half the measured."}, "notes": ["The onsets share the error of HSE06's gap. In our tests on 35 oxides of early transition metals to which it gave over 4 eV, HSE06's gap was always wider than the measured one, mostly an edge of absorption, by 1.0 eV on average.", "Coordinates of k are in the reciprocal axes of the conventional cell.", "The remaining notes are on the crystal's structure and ground state.", "In our tests on thirteen oxides of pentavalent V, the gap in r²SCAN was from 13% narrower than the measured one to 30% wider, and more often wider."], "caution": "The crystal's structure or ground state is in some doubt; see the notes after the results.", "structure": {"cell": {"a": 4.838, "b": 5.926, "c": 6.603, "alpha": 107.63, "beta": 107.34, "gamma": 93.85}, "sites": [["Ba", "1a", 0, 0, 0], ["V", "2i", 0.3256, 0.3494, 0.7151], ["O", "2i", 0.3539, 0.2678, 0.4745], ["F", "2i", -0.0325, 0.2023, 0.6722], ["F", "2i", 0.1896, 0.626, 0.7365], ["F", "2i", 0.3119, 0.4667, 0.0977], ["F", "2i", 0.5414, 0.8891, 0.1761]], "relaxed_in": "r²SCAN+rVV10", "starting_structure": "a guess, made by putting other elements into another crystal's structure, and relaxing or resizing it with learned potentials"}, "values": {"refractive_index_at_long_wavelengths": 1.74, "electronic_permittivity": 3.04, "refractive_index_at_589_nm": 1.77, "refractive_index_at_589_nm_by_polarisation": {"nearly perpendicular to the bc plane": 1.7, "along b": 1.72, "at 19° from c": 1.9}, "birefringence_at_long_wavelengths": 0.186, "birefringence_at_589_nm": 0.198, "abbe_number": 36, "onset_of_direct_absorption_at_1_per_μm_eV": 5.32, "onset_above_band_gap_eV": 0.11, "onset_of_direct_absorption_at_10_per_μm_eV": 6.09, "direct_absorption_at_589_nm_per_μm": 0, "efficiency_of_an_ideal_solar_cell_0.5_μm_thick_by_direct_absorption_percent": 0.0}, "ground_state": {"method": "r²SCAN+rVV10", "program": "dft", "energy_above_hull_meV_per_atom": 0, "magnetic_order": "none"}, "notes_on_the_results": {"notes": ["Every transition is moved up by 1.58 eV, which makes the least direct gap 5.23 eV, as in HSE06. The band gap in HSE06 is 5.21 eV, and without phonons nothing is absorbed between the two.", "The transition across r²SCAN+rVV10's least direct gap, at the zone-boundary point k = (0.5, 0, −0.5), is weak: its Kane energy 2|p|²/m is 0.01 eV, as a mean over polarisations. The first transition at that point whose mean Kane energy is 1 eV or more lies 1.29 eV higher.", "The polarisations' onsets lie close together: their spread, from where one reaches 1 per μm to where all do, is 0.06 eV.", "Up to 12 eV, the mean ε₂, smoothed, has peaks of 6.3 at 6.8 eV and 5.3 at 10.0 eV.", "The remaining notes are on the crystal's structure and ground state.", "The crystal's strongest bonds, judged by their lengths, formed layers before its relaxation, and now form a three-dimensional network."]}, "run_times": {"this_property": ["HSE06 single point with band energies (13 atoms, 36 k-points, bands at 7 k-points): 19 s on 16 vCPUs (AMD EPYC).", "r²SCAN+rVV10 single point with independent-particle optics, 2 runs (13 atoms, 112 k-points): 14 s (1 k-point for the optics, 38 empty bands) and 94 s (53 empty bands) on 16 vCPUs (AMD EPYC).", "Together these used 34 vCPU-minutes."]}}